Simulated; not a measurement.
{"property": "formation energy and charge levels of a defect in a 2D semiconductor or insulator", "host": "monolayer MoS₂ (2H)", "formula": "MoS2", "defect": "Co on a site of Mo", "symbol": "Co_Mo", "series": ["Atoms on a site of Mo, in monolayer MoS₂, with what is put in changing", "Monolayers with Co on the site of a cation, with the host changing", "Co_Mo in monolayer MoS₂, with the biaxial strain changing"], "method": "Plane-wave PAW DFT in our DFT code, on a free-standing monolayer that repeats only in its plane, with no symmetry and no vibrations. r²SCAN+rVV10 made 102 rough relaxations in a cell of 48 sites at one k-point, from different sites, remade bonds, random moves and net spins, and from the lowest neutral shapes among 120 relaxations in the learned potential PET-MAD and in another. r²SCAN+rVV10 relaxed the lowest few at each charge in the main cell of 108 sites at Γ, and HSE06, which has no dispersion here, relaxed the lowest few of those, and each charge's shape at the next. r²SCAN+rVV10 also tried HSE06's lowest. rev-vdW-DF2 relaxed only r²SCAN+rVV10's lowest, or failing that HSE06's. Each of these three functionals has its own lattice, which is held. Forces were brought under 0.025 eV/Å. The charges from −2 to +2 were tried. The screened hybrid is a single point on HSE06's structure. It is r²SCAN with a share of exact exchange that follows the sheet's calculated screening, from 6% at short range to 100% at long range. Spin–orbit coupling is only in the values that name it, which are single points with any moment along the normal. Each listed charge's lowest state in the main cell was tested by our DFT code's search for lower electronic states. A charged cell is corrected to a lone defect by our own form of the dielectric-slab correction (after Komsa and others, Phys. Rev. X 4, 031044), with r²SCAN+rVV10's static polarisabilities and the far atoms' potentials. The large cell has 243 sites.", "lab_check_and_known_error": "This kind missed its lab check for levels, sites and ionisation energies, and passed it for the type of doping. The levels were measured by tunnelling in Mo and W dichalcogenides on substrates, while these sheets are free, and are themselves uncertain by 0.1 to 0.35 eV. With spin–orbit shifts added, HSE06's one-electron levels missed 21 measured depths by 0.30 eV on average (14% of the gap, against a mark of 10%), mostly by being shallower, and ordered 87% of clearly different pairs rightly. Its charge transition levels missed 12 by 0.29 eV (15%), the screened hybrid's by 0.27 (14%), and both ordered only 55% rightly. HSE06 had the measured type of doping in 24 of 26 cases, and the site, shape or spin in 10 of 14, some of them measured on thicker crystals, and two hosts' ionisation energies missed by 3% on average. Before doubtful measurements were set aside those were 25 of 29, 10 of 15 and, for three hosts, 6%. No formation energy was checked against a measurement. In r²SCAN+rVV10, and mostly in Mo and W dichalcogenides, a cell about twice as large moved formation energies and levels by 0.02 eV on average (under 1% of the mean energy or gap), though a shallow carrier's can move by 0.2. In that functional VASP repeated 49 formation energies to 0.02 eV on average (0.7% of their mean size), and 99 levels to under 0.01 eV (0.3% of the gap). In 59 cases from across this kind, a search with three times the starts found an HSE06 state that was over 0.1 eV lower (4% of a typical gap) at 10 of 195 charges, by up to 0.85 eV, though at none in a Mo or W dichalcogenide.", "definitions": "A defect counts as named while its guests stay near their sites and no other atom leaves its own by most of a bond. Other defects of the same atoms, such as swaps, weren't searched in full. Charge transition levels are thermodynamic, between the lowest shapes and spins found at each charge, and include the weakly screened energy of charging a sheet in vacuum. Of the band gaps, only the screened hybrid's and G₀W₀'s have that energy too, so a level just beyond another method's edge (a negative depth) can be inside a free sheet's gap. The screened hybrid's depths can be a few tenths of an eV too large, as its gap is mostly wider than G₀W₀'s and lacks spin–orbit coupling. A substrate or a dielectric would narrow the gap, and make donors and acceptors shallower. A carrier spreads over the cell if its mean weight on the outer half of the atoms is over 60% of that on all. A charge that is only such a carrier isn't counted, and a method that doesn't hold a charge has no value for its levels. A defect that is positive at mid-gap acts as a donor, and one that is negative as an acceptor, while a neutral one may still be a deep trap. There two charges are given where a level lies within 0.1 eV, and a neutral defect's spread carrier counts as given up. The screening length is 2π times the in-plane polarisability. One-electron levels are Kohn–Sham eigenvalues above that method's valence band, aligned by the far atoms with no charge correction. They're among the ten bands on either side of the last filled one, less those that spread over the cell. Without spin or spin–orbit coupling each holds two electrons. HSE06's solid reservoirs have r²SCAN+rVV10's cells, which are scaled to its own minimum unless they hold layers, chains or molecules. In a limit that is rich in one of the host's elements, the monolayer sets the other's, and no further compound is considered. A method in which the monolayer is unstable against its elements has no such limits. Heights count from the bent sheet, and nearest atoms are in Å from the defect's middle, with z along the normal. Moments are Hirshfeld's. A small v is a vacancy.", "notes": ["The functionals differ over magnetic metals, and HSE06 suits them least, so formation energies from metallic Co are less sure, though the levels don't rest on that. In HSE06, r²SCAN+rVV10 and rev-vdW-DF2 that metal has 2.0, 1.7 and 1.6 μB, and a cohesion of 3.2, 4.9 and 5.2 eV an atom.", "Co_Mo(+1) has its Co 0.25 Å from the site in r²SCAN+rVV10, from which rev-vdW-DF2 starts, against HSE06's 0.01.", "In the screened hybrid the charge -2 is stable over less than 0.15 eV, which is within the method's error."], "host_values": {"lattice_constants_Å": {"HSE06": [3.15], "r²SCAN+rVV10": [3.172], "rev-vdW-DF2": [3.17]}, "bonds_in_HSE06_Å": {"Mo–S": [2.39]}, "band_gap_eV": {"HSE06": 2.22, "screened hybrid": 2.75, "r²SCAN+rVV10": 1.77, "rev-vdW-DF2": 1.73, "r²SCAN+rVV10 with spin–orbit coupling": 1.73, "G₀W₀ from r²SCAN, on HSE06's structure": 2.49}, "valence_band_from_the_vacuum_eV": {"HSE06": -6.38, "screened hybrid": -6.66, "r²SCAN+rVV10": -6.16, "rev-vdW-DF2": -6.16, "r²SCAN+rVV10 with spin–orbit coupling": -6.12}, "static_screening_length_in_r²SCAN+rVV10_Å": 42.2, "formation_energy_eV_per_formula_unit": {"HSE06": -2.92, "r²SCAN+rVV10": -2.78, "rev-vdW-DF2": -2.68}}, "formation_energy_when_neutral_eV": {"from hcp Co and bcc Mo": {"HSE06": 4.47, "r²SCAN+rVV10": 4.21, "rev-vdW-DF2": 4.04, "r²SCAN+rVV10 in the large cell": 4.22}, "on the two limits": "They are lower bounds, since a guest's own compounds with the host's elements may form first, which can raise them by several eV.", "Mo-rich, with Co from hcp Co": {"HSE06": 4.47, "r²SCAN+rVV10": 4.21, "rev-vdW-DF2": 4.04}, "S-rich, with Co from hcp Co": {"HSE06": 1.55, "r²SCAN+rVV10": 1.43, "rev-vdW-DF2": 1.36}}, "charge_with_the_Fermi_level_at_mid_gap": {"HSE06": "0", "screened hybrid": "0", "r²SCAN+rVV10": "0", "rev-vdW-DF2": "0"}, "charges_stable_within_the_gap": {"HSE06": [1, 0, -1], "screened hybrid": [1, 0, -1, -2]}, "charge_transition_levels": [{"transition": "(+2/+1)", "from_the_vacuum_eV": {"HSE06": -7.02, "screened hybrid": -6.84, "r²SCAN+rVV10": -6.77, "rev-vdW-DF2": -6.68, "r²SCAN+rVV10 with spin–orbit coupling": -6.76, "r²SCAN+rVV10 in the large cell": -6.77}, "above_the_valence_band_eV": {"HSE06": -0.65, "screened hybrid": -0.18, "r²SCAN+rVV10": -0.61, "rev-vdW-DF2": -0.52, "r²SCAN+rVV10 with spin–orbit coupling": -0.64, "r²SCAN+rVV10 in the large cell": -0.61}, "below_the_conduction_band_eV": {"HSE06": 2.87, "screened hybrid": 2.93, "r²SCAN+rVV10": 2.37, "rev-vdW-DF2": 2.25, "r²SCAN+rVV10 with spin–orbit coupling": 2.37, "r²SCAN+rVV10 in the large cell": 2.38}}, {"transition": "(+1/0)", "from_the_vacuum_eV": {"HSE06": -5.98, "screened hybrid": -5.93, "r²SCAN+rVV10": -5.9, "rev-vdW-DF2": -5.83, "r²SCAN+rVV10 with spin–orbit coupling": -5.9, "r²SCAN+rVV10 in the large cell": -5.9}, "above_the_valence_band_eV": {"HSE06": 0.4, "screened hybrid": 0.73, "r²SCAN+rVV10": 0.26, "rev-vdW-DF2": 0.33, "r²SCAN+rVV10 with spin–orbit coupling": 0.23, "r²SCAN+rVV10 in the large cell": 0.26}, "below_the_conduction_band_eV": {"HSE06": 1.82, "screened hybrid": 2.02, "r²SCAN+rVV10": 1.51, "rev-vdW-DF2": 1.4, "r²SCAN+rVV10 with spin–orbit coupling": 1.5, "r²SCAN+rVV10 in the large cell": 1.51}}, {"transition": "(0/-1)", "from_the_vacuum_eV": {"HSE06": -5.0, "screened hybrid": -4.98, "r²SCAN+rVV10": -4.9, "rev-vdW-DF2": -4.68, "r²SCAN+rVV10 with spin–orbit coupling": -4.89, "r²SCAN+rVV10 in the large cell": -4.9}, "above_the_valence_band_eV": {"HSE06": 1.38, "screened hybrid": 1.68, "r²SCAN+rVV10": 1.26, "rev-vdW-DF2": 1.48, "r²SCAN+rVV10 with spin–orbit coupling": 1.23, "r²SCAN+rVV10 in the large cell": 1.26}, "below_the_conduction_band_eV": {"HSE06": 0.85, "screened hybrid": 1.07, "r²SCAN+rVV10": 0.5, "rev-vdW-DF2": 0.25, "r²SCAN+rVV10 with spin–orbit coupling": 0.5, "r²SCAN+rVV10 in the large cell": 0.51}}, {"transition": "(-1/-2)", "from_the_vacuum_eV": {"HSE06": -4.06, "screened hybrid": -4.03, "r²SCAN+rVV10": -4.04, "rev-vdW-DF2": -3.98, "r²SCAN+rVV10 with spin–orbit coupling": -4.04, "r²SCAN+rVV10 in the large cell": -4.06}, "above_the_valence_band_eV": {"HSE06": 2.32, "screened hybrid": 2.63, "r²SCAN+rVV10": 2.12, "rev-vdW-DF2": 2.18, "r²SCAN+rVV10 with spin–orbit coupling": 2.08, "r²SCAN+rVV10 in the large cell": 2.1}, "below_the_conduction_band_eV": {"HSE06": -0.1, "screened hybrid": 0.12, "r²SCAN+rVV10": -0.35, "rev-vdW-DF2": -0.45, "r²SCAN+rVV10 with spin–orbit coupling": -0.35, "r²SCAN+rVV10 in the large cell": -0.33}}], "agreement_of_the_methods": "HSE06, r²SCAN+rVV10 and rev-vdW-DF2 agree on the sign of the formation energy from the elements, and span 0.43 eV, or 10% of the largest. HSE06, screened hybrid, r²SCAN+rVV10 and rev-vdW-DF2 agree on its charge at mid-gap. From the vacuum, the 4 functionals' (+2/+1) levels span 0.34 eV, or 15% of HSE06's gap. From the vacuum, the 4 functionals' (+1/0) levels span 0.15 eV, or 7% of HSE06's gap. From the vacuum, the 4 functionals' (0/-1) levels span 0.32 eV, or 14% of HSE06's gap. From the vacuum, the 4 functionals' (-1/-2) levels span 0.08 eV, or 4% of HSE06's gap.", "states": [{"charge": 2, "method": "HSE06", "net_spin_μB": 1, "structure": "One Co lies 0.13 Å sideways from a site of Mo, with 6 S at 2.29 (×4) and 2.52 (×2) Å and 6 Mo at 3.07 (×2), 3.15 (×2) and 3.29 (×2) Å.", "largest_moments_μB": ["Co 1.55", "Mo -0.19", "Mo -0.19", "S 0.13", "S 0.12", "Mo -0.06", "Mo -0.06"], "Bader_charges_e": ["Co +0.71"], "one_electron_levels_in_the_gap_eV": {"HSE06": ["0.86 (×2): up, empty, 57% on Mo, 37% on S, 6% on Co", "1.10: up, empty, 63% on Mo, 31% on S, 6% on Co", "1.17: up, empty, 68% on S, 27% on Co, 5% on Mo", "1.02 (×2): down, empty, 53% on Mo, 32% on S, 14% on Co", "1.67: down, empty, 43% on Co, 30% on Mo, 27% on S"], "r²SCAN+rVV10 with spin–orbit coupling": ["0.03: filled", "0.51 (×2): empty", "0.63 (×2): empty", "0.69: empty", "0.74: empty", "0.85: empty", "0.95: empty", "1.03: empty", "1.53: empty"]}, "charge_correction_eV": 2.97, "nearest_atoms": ["Co 0.00 0.00 0.00", "S -0.09 1.72 1.50", "S -0.09 1.72 -1.50", "S 1.44 -0.94 1.50", "S 1.44 -0.94 -1.50", "S -1.73 -1.00 1.53", "S -1.73 -1.00 -1.54", "Mo 3.07 -0.06 0.00", "Mo 1.48 2.68 0.00", "Mo -1.67 2.67 0.00", "Mo 1.48 -2.78 0.00", "Mo -3.29 -0.10 0.00", "Mo -1.73 -2.80 0.00"]}, {"charge": 1, "method": "HSE06", "net_spin_μB": 2, "structure": "One Co lies on a site of Mo, with 6 S at 2.42 (×4) and 2.43 (×2) Å and 6 Mo at 3.16 (×4) and 3.18 (×2) Å.", "largest_moments_μB": ["Co 2.31", "Mo -0.23", "Mo -0.21", "Mo -0.17", "Mo -0.14", "S 0.11", "S 0.11"], "Bader_charges_e": ["Co +0.85"], "one_electron_levels_in_the_gap_eV": {"HSE06": ["1.04 (×2): up, empty, 58% on Mo, 36% on S, 5% on Co", "1.39: up, empty, 63% on Mo, 32% on S, 5% on Co", "1.29: down, empty, 56% on Mo, 29% on S, 15% on Co", "1.36: down, empty, 42% on Mo, 35% on S, 22% on Co"], "r²SCAN+rVV10 with spin–orbit coupling": ["0.09: filled", "0.23: filled", "0.70: empty", "0.82: empty", "0.85: empty", "0.92: empty", "1.06: empty", "1.11: empty", "1.35: empty", "1.69: empty"]}, "charge_correction_eV": 0.73, "nearest_atoms": ["Co 0.00 0.00 0.00", "S -1.61 -0.94 1.54", "S -1.61 -0.94 -1.54", "S 1.61 -0.94 1.54", "S 1.61 -0.94 -1.54", "S 0.00 1.87 1.55", "S 0.00 1.87 -1.55", "Mo -3.16 -0.05 0.00", "Mo 3.16 -0.06 0.00", "Mo 1.55 2.76 0.00", "Mo -1.60 -2.75 0.00", "Mo -1.57 2.76 0.00", "Mo 1.60 -2.75 0.00"], "next_states_found": [{"higher_by_eV": {"HSE06": 0.12}, "net_spin_μB": 2, "structure": "One Co lies 0.21 Å sideways from a site of Mo, with 6 S at 2.27 (×4) and 2.52 (×2) Å and 5 Mo at 2.99, 3.06 (×2), 3.26 and 3.29 Å."}, {"higher_by_eV": {"HSE06": 0.19}, "net_spin_μB": 0, "structure": "One Co lies 0.23 Å sideways from a site of Mo, with 6 S at 2.26 (×2), 2.29 (×2) and 2.53 (×2) Å and 5 Mo at 2.97, 3.04, 3.06, 3.26 and 3.32 Å. Its moments are opposed (a broken-symmetry state), so this isn't a true gap between multiplets."}]}, {"charge": 0, "method": "HSE06", "net_spin_μB": 3, "structure": "One Co lies 0.10 Å sideways from a site of Mo, with 6 S at 2.39 (×2) and 2.43 (×4) Å and 6 Mo at 3.09, 3.12 (×2), 3.18 and 3.26 (×2) Å.", "largest_moments_μB": ["Co 2.39", "Mo 0.32", "Mo 0.27", "Mo -0.26", "Mo -0.22", "Mo -0.17", "S 0.12"], "Bader_charges_e": ["Co +0.89"], "one_electron_levels_in_the_gap_eV": {"HSE06": ["0.15: up, filled, 80% on S, 13% on Co, 6% on Mo", "0.20: up, filled, 83% on S, 11% on Co, 6% on Mo", "0.43: up, filled, 59% on Mo, 37% on S, 5% on Co", "1.29: up, empty, 57% on Mo, 38% on S, 5% on Co", "1.46: up, empty, 63% on Mo, 32% on S, 5% on Co", "1.63: down, empty, 57% on Mo, 28% on S, 15% on Co", "1.69: down, empty, 45% on Mo, 33% on S, 21% on Co"], "r²SCAN+rVV10 with spin–orbit coupling": ["0.34: filled", "0.42: filled", "0.48: filled", "0.99: empty", "1.16: empty", "1.20: empty", "1.32: empty", "1.38: empty", "1.67: empty"]}, "nearest_atoms": ["Co 0.00 0.00 0.00", "S -1.59 -1.02 -1.53", "S -1.59 -1.02 1.53", "S -0.03 1.82 1.56", "S -0.03 1.82 -1.56", "S 1.57 -1.03 1.54", "S 1.57 -1.03 -1.54", "Mo 1.51 2.69 0.00", "Mo -1.60 2.68 0.00", "Mo 3.13 -0.15 0.00", "Mo -3.17 -0.12 0.00", "Mo -1.61 -2.85 0.00", "Mo 1.56 -2.87 0.00"], "next_states_found": [{"higher_by_eV": {"HSE06": 0.15}, "net_spin_μB": 3, "structure": "One Co lies 0.22 Å sideways from a site of Mo, with 6 S at 2.27 (×4) and 2.53 (×2) Å and 4 Mo at 2.99 (×2) and 3.21 (×2) Å."}, {"higher_by_eV": {"HSE06": 0.17}, "net_spin_μB": 1, "structure": "One Co lies 0.16 Å sideways from a site of Mo, with 6 S at 2.36 (×2) and 2.46 (×4) Å and 6 Mo at 3.05 (×2), 3.16 (×2) and 3.35 (×2) Å. Its moments are opposed (a broken-symmetry state), so this isn't a true gap between multiplets."}]}, {"charge": -1, "method": "HSE06", "net_spin_μB": 4, "structure": "One Co lies 0.09 Å sideways from a site of Mo, with 6 S at 2.41 Å and 6 Mo at 3.09 (×2) and 3.23 (×4) Å.", "largest_moments_μB": ["Co 2.48", "Mo 0.30", "Mo 0.30", "S 0.20", "S 0.20", "Mo -0.14", "Mo -0.14"], "Bader_charges_e": ["Co +0.92"], "one_electron_levels_in_the_gap_eV": {"HSE06": ["0.33 (×2): up, filled, 82% on S, 12% on Co, 6% on Mo", "0.63: up, filled, 57% on Mo, 39% on S", "0.71: up, filled, 59% on Mo, 36% on S, 5% on Co", "1.56: up, empty, 59% on Mo, 35% on S, 6% on Co", "0.34: down, filled, 57% on Mo, 26% on S, 17% on Co", "1.83: down, empty, 61% on Mo, 26% on S, 13% on Co", "2.05: down, empty, 38% on Mo, 36% on S, 26% on Co"], "r²SCAN+rVV10 with spin–orbit coupling": ["0.03: filled", "0.13: filled", "0.59 (×2): filled", "0.67: filled", "0.76: filled", "1.08: empty", "1.46: empty", "1.66: empty"]}, "charge_correction_eV": 0.78, "nearest_atoms": ["Co 0.00 0.00 0.00", "S -1.63 -0.94 1.52", "S -1.63 -0.94 -1.53", "S -0.09 1.85 1.54", "S -0.09 1.85 -1.54", "S 1.55 -1.00 1.54", "S 1.55 -1.00 -1.54", "Mo 3.09 -0.12 0.00", "Mo 1.44 2.73 0.00", "Mo -1.64 -2.78 0.00", "Mo -3.23 -0.03 0.00", "Mo -1.69 2.74 0.00", "Mo 1.53 -2.83 0.00"], "next_states_found": [{"higher_by_eV": {"HSE06": 0.19}, "net_spin_μB": 4, "structure": "One Co lies 0.15 Å sideways from a site of Mo, with 6 S at 2.27 (×4) and 2.52 (×2) Å and 6 Mo at 3.07 (×2), 3.18 (×2) and 3.33 (×2) Å."}, {"higher_by_eV": {"HSE06": 0.2}, "net_spin_μB": 2, "structure": "One Co lies 0.12 Å sideways from a site of Mo, with 6 S at 2.37 (×2) and 2.46 (×4) Å and 6 Mo at 3.06, 3.12 (×2), 3.22, 3.29 and 3.31 Å. Its moments are opposed (a broken-symmetry state), so this isn't a true gap between multiplets."}]}, {"charge": -2, "method": "HSE06", "net_spin_μB": 5, "structure": "One Co lies on a site of Mo, with 6 S at 2.40 (×4) and 2.42 (×2) Å and 6 Mo at 3.19 Å.", "largest_moments_μB": ["Co 2.59", "Mo 0.30", "Mo 0.30", "Mo 0.18", "S 0.17", "S 0.17", "S 0.17"], "Bader_charges_e": ["Co +0.96"], "one_electron_levels_in_the_gap_eV": {"HSE06": ["0.54 (×2): up, filled, 81% on S, 13% on Co, 6% on Mo", "0.83 (×2): up, filled, 55% on Mo, 40% on S, 5% on Co", "0.99: up, filled, 63% on Mo, 32% on S, 6% on Co", "0.00: down, filled, 56% on Mo, 39% on S", "0.54: down, filled, 55% on Mo, 28% on S, 17% on Co", "2.05: down, empty, 65% on Mo, 24% on S, 11% on Co"], "r²SCAN+rVV10 with spin–orbit coupling": ["0.18 (×2): filled", "0.30: filled", "0.78 (×2): filled", "0.84: filled", "0.90: filled", "0.96: filled", "1.65: empty"]}, "charge_correction_eV": 3.11, "nearest_atoms": ["Co 0.00 0.00 0.00", "S 1.60 -0.93 -1.53", "S -1.60 -0.93 -1.53", "S 1.60 -0.93 1.53", "S -1.60 -0.93 1.54", "S 0.00 1.86 1.54", "S 0.00 1.86 -1.54", "Mo 3.18 -0.03 0.00", "Mo 1.59 -2.77 0.00", "Mo -3.18 -0.03 0.00", "Mo -1.59 -2.77 0.00", "Mo 1.58 2.77 0.00", "Mo -1.58 2.78 0.00"], "next_states_found": [{"higher_by_eV": {"HSE06": 0.54}, "net_spin_μB": 1, "structure": "One Co lies 0.27 Å along the normal and 0.53 Å sideways from a site of Mo, with 5 S at 2.19 (×2), 2.22 (×2) and 2.29 Å and 4 Mo at 2.74, 2.78, 3.19 and 3.35 Å. From it, that site's other neighbours are 1 S at 3.29 Å."}]}], "lowest_neutral_shapes_of_the_search": [{"method": "r²SCAN+rVV10, roughly, in the small cell", "above_the_lowest_eV": 0.0, "net_spin_μB": 3, "structure": "One Co lies 0.25 Å sideways from a site of Mo, with 6 S at 2.26 (×4) and 2.52 (×2) Å and 4 Mo at 2.97 (×2) and 3.23 (×2) Å."}, {"method": "r²SCAN+rVV10, roughly, in the small cell", "above_the_lowest_eV": 0.06, "net_spin_μB": 1, "structure": "One Co lies 0.26 Å along the normal and 0.41 Å sideways from a site of Mo, with 5 S at 2.17, 2.21, 2.23 and 2.29 (×2) Å and 4 Mo at 2.83, 2.91, 3.08 and 3.34 Å. From it, that site's other neighbours are 1 S at 3.24 Å."}, {"method": "r²SCAN+rVV10, roughly, in the small cell", "above_the_lowest_eV": 0.11, "net_spin_μB": 1, "structure": "One Co lies 0.23 Å sideways from a site of Mo, with 6 S at 2.24 (×2), 2.27 (×2) and 2.30 (×2) Å and 4 Mo at 2.97, 3.09, 3.11 and 3.29 Å."}, {"method": "r²SCAN+rVV10, roughly, in the small cell", "above_the_lowest_eV": 0.8, "net_spin_μB": 1, "structure": "One S lies 1.30 Å inwards and 0.52 Å sideways from a site of S, with 1 Co at 2.05 Å, 1 S at 2.07 Å and 2 Mo at 2.32 and 2.34 Å. One Co lies 0.14 Å along the normal and 0.73 Å sideways from a site of Mo, with 5 S at 2.05, 2.20 (×2) and 2.21 (×2) Å and 3 Mo at 2.63, 2.66 and 3.25 Å. From it, that site's other neighbours are 1 S at 3.32 Å. Those two sites are 2.41 Å apart."}], "run_times": ["r²SCAN+rVV10 single point in our DFT code (48 atoms): 16 s on 4 vCPUs (AMD EPYC).", "r²SCAN+rVV10 rough relaxations of the search, up to eight in turn, in our DFT code, 22 runs (48 atoms): 41 to 1,283 s each on 4 vCPUs (AMD EPYC, Intel Xeon).", "relaxations with a learned potential, and not DFT (48 atoms): 15 s on one shared H100.", "relaxations with the learned potential PET-MAD, and not DFT (48 atoms): 129 s on 16 vCPUs (AMD EPYC).", "r²SCAN+rVV10 single point in our DFT code, 7 runs (108 atoms): 28 to 79 s each on 16 vCPUs (AMD EPYC).", "r²SCAN+rVV10 relaxation in our DFT code, 18 runs (108 atoms): 41 to 178 s each on 16 vCPUs (AMD EPYC, AMD EPYC 9755).", "HSE06 single point in our DFT code (108 atoms): 13 s on one H200.", "HSE06 relaxation in our DFT code, 3 runs (108 atoms): 23 to 32 s each on one H100.", "HSE06 relaxation in our DFT code, 16 runs (108 atoms): 15 to 29 s each on one H200.", "HSE06 search for a lower electronic state in our DFT code, 5 runs (108 atoms): 41 to 56 s each on one H200.", "r²SCAN+rVV10 search for a lower electronic state in our DFT code, 11 runs (108 atoms): 181 to 1,626 s each on 16 vCPUs (AMD EPYC, Intel Xeon).", "screened hybrid single point in our DFT code (108 atoms): 24 s on one H200.", "screened hybrid single point with a search for a lower electronic state in our DFT code, 4 runs (108 atoms): 99 to 113 s each on one H200.", "rev-vdW-DF2 single point in our DFT code (108 atoms): 21 s on 16 vCPUs (AMD EPYC).", "rev-vdW-DF2 relaxation with a search for a lower electronic state in our DFT code, 5 runs (108 atoms): 88 to 146 s each on 16 vCPUs (AMD EPYC).", "r²SCAN+rVV10 spin–orbit single point in our DFT code (108 atoms): 11 s on one H200.", "r²SCAN+rVV10 spin–orbit single point with a search for a lower electronic state in our DFT code, 5 runs (108 atoms): 35 to 56 s each on one H200.", "r²SCAN+rVV10 single point in our DFT code (243 atoms): 13 s on one H100.", "r²SCAN+rVV10 relaxation in our DFT code, 5 runs (243 atoms): 24 to 38 s each on one H200.", "HSE06 search for a lower electronic state in our DFT code (108 atoms): 51 s on one H100.", "screened hybrid single point with a search for a lower electronic state in our DFT code (108 atoms): 113 s on one H100."]}